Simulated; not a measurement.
{"formula": "SrAu4As2", "space_group": "P4_2/mnm", "property": "relaxed structure and formation energy", "method": {"name": "r²SCAN", "program": "dft", "known_error": "On compounds other than oxides and halides in our tests, it missed measured formation enthalpies by 0.06 eV per atom and volumes by 1.6% on average. Its competing phases and elements may have used any of our builds. Put on one zero, their energies agreed within 0.13 meV per atom in nine of ten, but about one magnetic run in fifty ended in another state."}, "notes": ["A learned potential took the relaxation's first steps, and DFT finished it. No distortion of lower symmetry was looked for, except any that an order of spins or orbitals brings, so the crystal may be unstable against one.", "The values with spin–orbit coupling rest on a further run, with no atom moved. All the others leave it out.", "The hull is built from a list of measured and predicted phases of these elements, in the same method. Most of those were relaxed by a learned potential and then loosely by DFT, which in a few left the potential's cell as it was.", "In our tests the cohesive energies of 22 transition metals missed by 0.4 eV per atom on average, and a compound carries its elements' errors in proportion.", "The states at the Fermi level are averaged over about 0.1 eV.", "The formation energy is relative to fcc Sr (ferromagnetic in r²SCAN, unlike the real metal; the moments lower that metal by about 8 meV per Sr atom), fcc Au and black As (not its usual form).", "Our list of phases has no other structure of this formula, so none was compared."], "values": {"formation_energy_eV_per_atom": -0.361, "energy_above_hull_meV_per_atom": 106, "cohesive_energy_eV_per_atom": 3.39, "band_gap_eV": 0.0, "states_at_fermi_level_per_eV_per_atom": 0.28, "unenhanced_sommerfeld_coefficient_mJ_per_K2_per_mol_of_atoms": 0.66, "density_g_per_cm3": 11.72, "volume_Å3_per_atom": 20.75, "magnetic_order": "none", "formation_energy_with_spin_orbit_eV_per_atom": -0.354, "band_gap_with_spin_orbit_eV": 0.0, "states_at_fermi_level_with_spin_orbit_per_eV_per_atom": 0.3, "dimensions_of_bonding": 3, "is_polar": false, "nearest_neighbours_Å": {"Au–As": 2.57, "Sr–As": 3.15}, "neighbours": {"Sr": "6 As (2 at 3.15 and 4 at 3.41 Å) [SrAs₆ octahedron, angles 79 to 101°]", "Au": "3 As (1 at 2.57 and 2 at 2.76 Å) and 6 Au (1 at 2.94, 4 at 3.08 and 1 at 3.11 Å)", "As": "6 Au (2 at 2.57 and 4 at 2.76 Å) and 3 Sr (1 at 3.15 and 2 at 3.41 Å)"}, "shortest_distances_of_other_pairs_Å": {"Sr–Au": 3.47}, "lowest_mixture_of_other_formulas": [{"formula": "SrAuAs", "space_group": "P6_3/mmc", "share_of_atoms": 0.429, "formation_energy_eV_per_atom": -1.062, "structure_is_from": "the Materials Project"}, {"formula": "Au", "share_of_atoms": 0.333}, {"formula": "Au2As3", "space_group": "C2/m", "share_of_atoms": 0.238, "formation_energy_eV_per_atom": -0.048, "structure_is_by_analogy": true}], "energy_above_that_mixture_meV_per_atom": 106}, "structure": {"cell": {"a": 8.192, "c": 4.328}, "sites": [["Sr", "2a", 0, 0, 0], ["Au", "8i", 0.1762, 0.5704, 0], ["As", "4f", 0.2722, 0.2722, 0]], "relaxed_in": "r²SCAN", "before_relaxation": {"source": "a calculated one from the Alexandria database", "space_group": "P4_2/mnm", "cell": {"a": 8.265, "c": 4.367}, "sites": [["Sr", "2a", 0, 0, 0], ["Au", "8i", 0.1751, 0.5711, 0], ["As", "4f", 0.2716, 0.2716, 0]]}}, "notes_on_the_results": {"notes": ["Through its 6 As, Sr shares edges with 2 Sr and 12 Au, and corners with 8 Sr (Sr–As–Sr 141°) and 12 Au. Through its 3 As, Au shares edges with 3 Sr and 1 Au, and corners with 3 Sr and 13 Au (Au–As–Au 71 to 143°).", "No lower state came from starting with parallel spins.", "Its electrons could fill whole bands, but these overlap the next by at least 1.23 eV."]}, "run_times": {"relaxation_and_ground_state": ["The learned potential PET-MAD, first guess at the structure, which DFT may not use (14 atoms): 17 s on 4 vCPUs (AMD EPYC).", "r²SCAN single point, 5 runs (14 atoms): from 23 s (108 k-points, light settings) to 35 s (108 k-points, spin-polarised, light settings) on 4 vCPUs (Intel Xeon), summing to 2.3 min.", "r²SCAN relaxation (14 atoms, 160 k-points, 7 steps): 15 s on 16 vCPUs (Intel Xeon).", "r²SCAN single point with band energies (14 atoms, 160 k-points, bands at 103 k-points): 13 s on 16 vCPUs (AMD EPYC).", "r²SCAN single point with density of states (14 atoms, 64 k-points, 512-point k-mesh for the density of states): 18 s on 16 vCPUs (Intel Xeon).", "r²SCAN+SOC single point with density of states (14 atoms, 64 k-points, 512-point k-mesh for the density of states): 56 s on 16 vCPUs (Intel Xeon).", "Together these used 38 vCPU-minutes."]}}